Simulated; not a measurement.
{"formula": "Ra2EuMoO6", "space_group": "Fm-3m", "property": "relaxed structure and formation energy", "method": {"name": "r²SCAN", "program": "dft", "known_error": "On oxides and halides in our tests, it missed measured formation enthalpies by 0.07 eV per atom and volumes by 1% on average."}, "notes": ["DFT took every step of the relaxation. No distortion of lower symmetry was looked for, except any that an order of spins or orbitals brings, so the crystal may be unstable against one.", "The values with spin–orbit coupling rest on a further run, with no atom moved and the spins started along c. All the others leave it out.", "The hull is built from a list of measured and predicted phases of these elements, in the same method. Most of those were relaxed by a learned potential and then loosely by DFT, which in a few left the potential's cell as it was.", "In our tests the cohesive energies of 22 transition metals missed by 0.4 eV per atom on average, and a compound carries its elements' errors in proportion.", "The formation energy is relative to bcc Ra, distorted bcc Eu (antiferromagnetic in r²SCAN), bcc Mo and O₂ molecules.", "Nearly all the compounds of Ra from which the hull is built are copies of like elements' compounds, so a missing competing phase is likelier than usual.", "r²SCAN can make the volume of a compound of divalent Eu 5% too small. It also binds trivalent Eu too weakly, by about 0.6 eV for each Eu atom beyond its usual error, in our test against measurement.", "Radium has no stable isotope, so this crystal is radioactive.", "r²SCAN can choose the wrong magnetic order in a metal."], "caution": "Some of these results are doubtful; see the notes after them.", "values": {"formation_energy_eV_per_atom": -2.867, "energy_above_hull_meV_per_atom": 0, "cohesive_energy_eV_per_atom": 5.65, "band_gap_eV": 0.0, "states_at_fermi_level_per_eV_per_atom": 0.31, "unenhanced_sommerfeld_coefficient_mJ_per_K2_per_mol_of_atoms": 0.72, "density_g_per_cm3": 8.31, "volume_Å3_per_atom": 15.91, "magnetic_order": "ferromagnetic", "kind_of_order_is_decided_in_this_method": true, "net_moment_μB_per_formula_unit": 7.0, "formation_energy_with_spin_orbit_eV_per_atom": -2.87, "band_gap_with_spin_orbit_eV": 0.0, "states_at_fermi_level_with_spin_orbit_per_eV_per_atom": 0.34, "dimensions_of_bonding": 3, "is_polar": false, "nearest_neighbours_Å": {"Mo–O": 1.95, "Eu–O": 2.35, "Ra–O": 3.05}, "neighbours": {"Ra": "12 O at 3.05 Å [RaO₁₂ cuboctahedron]", "Eu": "6 O at 2.35 Å [EuO₆ octahedron]", "Mo": "6 O at 1.95 Å [MoO₆ octahedron]", "O": "1 Mo at 1.95 Å, 1 Eu at 2.35 Å and 4 Ra at 3.05 Å"}, "shortest_distances_of_other_pairs_Å": {"Ra–Eu": 3.72, "Ra–Mo": 3.72}, "lowest_mixture_of_other_formulas": [{"formula": "Ra3Eu2MoO9", "space_group": "P-3m1", "share_of_atoms": 0.341, "formation_energy_eV_per_atom": -2.86, "structure_is_by_analogy": true}, {"formula": "Ra3Mo2O9", "space_group": "R-3c", "share_of_atoms": 0.318, "formation_energy_eV_per_atom": -2.732, "structure_is_by_analogy": true}, {"formula": "Ra2MoO4", "space_group": "I4/mmm", "share_of_atoms": 0.223, "formation_energy_eV_per_atom": -2.569, "structure_is_by_analogy": true}, {"formula": "Eu6O7", "space_group": "C2/m", "share_of_atoms": 0.118, "formation_energy_eV_per_atom": -3.15, "structure_is_from": "our own calculations"}], "energy_above_that_mixture_meV_per_atom": -79}, "structure": {"cell": {"a": 8.602}, "sites": [["Ra", "8c", 0.25, 0.25, 0.25], ["Eu", "4a", 0, 0, 0], ["Mo", "4b", 0.5, 0.5, 0.5], ["O", "24e", 0.2735, 0, 0]], "relaxed_in": "r²SCAN", "before_relaxation": {"source": "a guess, made by putting other elements into another crystal's structure, with its cell estimated from like compounds, by learned potentials and a fit to DFT's volumes", "space_group": "Fm-3m", "cell": {"a": 8.621}, "sites": [["Ra", "8c", 0.25, 0.25, 0.25], ["Eu", "4a", 0, 0, 0], ["Mo", "4b", 0.5, 0.5, 0.5], ["O", "24e", 0.2719, 0, 0]]}}, "notes_on_the_results": {"notes": ["The states at the Fermi level are averaged over about 0.1 eV. Its bands overlap so little that this average may be what gives it most of them, so they and the Sommerfeld coefficient are only rough.", "Through its 12 O, Ra shares faces with 6 Ra, 4 Eu and 4 Mo, and corners with 12 Ra. Through its 6 O, Eu shares faces with 8 Ra, and corners with 6 Mo. Through its 6 O, Mo shares faces with 8 Ra, and corners with 6 Eu.", "No other structure of this formula was found to lie lower.", "The relaxed crystal is itself among the listed phases, one built by analogy with a form of Ba₂EuMoO₆.", "Its Eu has a moment of about 6 μB, which marks it as trivalent, or nearly so. The real trivalent ion has no moment in its ground state, since its orbital moment, which is left out here, cancels its spin. r²SCAN also puts its one empty majority-spin 4f level at or just above the Fermi level, which closes any real gap or makes it far too narrow.", "It has no gap, as the valence and conduction bands overlap, by at least 0.10 eV. r²SCAN puts europium's filled 4f states too high, which often closes a gap, and then makes its magnetic order unreliable. In that functional the crystal's electrons nearly fill whole bands, so the real one may well be a semiconductor."]}, "run_times": {"relaxation_and_ground_state": ["r²SCAN single point, 15 runs (spin-polarised): from 24 s (10 atoms, 5×5×5 k-mesh, light settings) to 1.7 min (10 atoms, 8×8×8 k-mesh) on 4 vCPUs (Intel Xeon), summing to 14 min.", "r²SCAN single point, 5 runs (spin-polarised): from 25 s (20 atoms, 64 k-points, light settings) to 2.6 min (40 atoms, 128 k-points) on 16 vCPUs (Intel Xeon), summing to 6.4 min.", "r²SCAN relaxation, 6 runs (spin-polarised): from 56 s (10 atoms, 8×8×8 k-mesh, 2 steps) to 6.5 min (40 atoms, 100 k-points, 6 steps) on 16 vCPUs (Intel Xeon), summing to 19 min.", "r²SCAN single point with band energies, 3 runs (10 atoms, 8×8×8 k-mesh, spin-polarised): from 2.5 min (bands at 13 k-points) to 2.7 min (bands at 25 k-points) on 16 vCPUs (Intel Xeon), summing to 7.6 min.", "r²SCAN single point with density of states (10 atoms, 5×5×5 k-mesh, 10×10×10 k-mesh for the density of states, spin-polarised): 28 s on 16 vCPUs (Intel Xeon).", "r²SCAN+SOC single point with density of states (10 atoms, 5×5×5 k-mesh, 10×10×10 k-mesh for the density of states): 4.5 min on 16 vCPUs (Intel Xeon).", "Together these used 11 vCPU-hours."]}}